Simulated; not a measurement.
{"formula": "RbScSnBr6", "space_group": "P312", "property": "electric field gradients and quadrupole couplings", "method": {"name": "r²SCAN+rVV10", "program": "dft", "known_error": "In our tests on 74 crystals, 83 quadrupole couplings of various elements lay typically 10% from the measured ones, and within 25% four times in five, though small ones can be far off."}, "notes": ["The gradients are for atoms at rest. Vzz is the tensor's principal value of largest size. A coupling is the size of eQVzz/h, for the isotope's tabulated quadrupole moment Q (Stone, IAEA, INDC(NDS)-0833, 2021).", "Spin–orbit coupling is left out, which can move the gradients at and beside Sn. In our tests it moved some heavy elements' by next to nothing, and Bi's in Bi₂Se₃ by over half.", "The remaining notes are on the crystal's structure and ground state.", "The gap of a halide in r²SCAN+rVV10 is typically 25 to 35% too narrow, by our tests."], "structure": {"cell": {"a": 7.357, "c": 7.018}, "sites": [["Rb", "1a", 0, 0, 0], ["Sc", "1d", "1/3", "2/3", 0.5], ["Sn", "1f", "2/3", "1/3", 0.5], ["Br", "6l", 0.0307, 0.387, 0.2768]], "relaxed_in": "r²SCAN+rVV10", "starting_structure": "a calculated one from the Alexandria database"}, "values": {"sites": {"Rb": {"Vzz_1e21_V_per_m2": -0.59, "asymmetry": 0.0, "isotope": "87Rb", "quadrupole_coupling_size_MHz": 1.92, "highest_NQR_line_MHz": 0.96}, "Sc": {"Vzz_1e21_V_per_m2": -0.29, "asymmetry": 0.0, "isotope": "45Sc", "quadrupole_coupling_size_MHz": 1.56, "highest_NQR_line_MHz": 0.333}, "Sn": {"Vzz_1e21_V_per_m2": 1.16, "asymmetry": 0.0}, "Br": {"Vzz_1e21_V_per_m2": -12.8, "asymmetry": 0.44, "Vzz_axis": "at 89° to its shortest bond (to Sc)", "isotope": "79Br", "quadrupole_coupling_size_MHz": 95.7, "highest_NQR_line_MHz": 49.4}}}, "ground_state": {"method": "r²SCAN+rVV10", "program": "dft", "energy_above_hull_meV_per_atom": 43, "magnetic_order": "none"}, "notes_on_the_results": {"notes": ["By Löwdin's projections, Br's p orbital along the axis of Vzz holds 1.91 electrons, and the two across it 1.78 each on average. These counts move charge from anions to cations, so they compare only between sites with like neighbours, and to about 0.03 electron. In our tests an imbalance of under 0.2 electron followed the gradient poorly."]}, "run_times": {"this_property": ["r²SCAN+rVV10 single point with electric field gradients (9 atoms, 150 k-points): 42 s on 4 vCPUs (Intel Xeon).", "r²SCAN+rVV10 single point (9 atoms, 150 k-points): 55 s on 4 vCPUs (Intel Xeon).", "Together these used 6.5 vCPU-minutes."]}}